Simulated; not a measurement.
{"material": "amorphous In₁₂Se₈₈", "family": "infrared chalcogenide glasses", "design": {"base": "Se", "second": "In", "second_percent": 12, "third": null, "third_percent": 0, "fourth": null, "fourth_percent": 0}, "nominal_atomic_percent": {"In": 12.0, "Se": 88.0}, "method": "One cell of this glass. A learned potential (a NEP) made a melt of about 100 atoms at 1400 K. The DFT code then cooled it on r²SCAN+rVV10's own forces, from 1200 to 300 K at 14 K/ps under 0.3 GPa, at Γ, with large-core PAW datasets, a cutoff of 300 eV, a smearing of 0.15 eV, steps of 10 fs and a loose convergence of the electrons. It then relaxed the atoms and the volume at 0 K, with its usual datasets. One cell's values scatter about the glass's. The load was chosen to bring six trial glasses near their measured densities when a learned potential cooled them. So fast a quench leaves more disorder than a real glass has, and the composition may really crystallise or unmix. The DFT code calculated the cells in r²SCAN+rVV10 at Γ, without spin. A cell counts as relaxed if no force is over 0.15 eV/Å. A learned potential proposes how the ions follow a strain or a field, and directions in which it slides are pinned. That can leave one cell's modulus a fifth too high. The moduli are Voigt's averages, an upper bound. Neighbours are counted within 0.4 Å of the sum of their covalent radii but not across four-membered rings, and their means are over the atoms. The mean bond length averages each kind of bond's median. The formation energy is from the elements' crystals, in the same build and at the same cutoff but on their own k-meshes, with no correction. The electrons' responses are plain r²SCAN's. ε∞ and the Born charges are by perturbation theory, on a shifted 2×2×2 mesh. The spectrum is the DFT code's, of independent electrons on a 2×2×2 mesh, with the empty bands raised by HSE06's shift. Tauc's line is fitted where α is 100,000 to 400,000 per cm. The index is at 1550 nm, from that spectrum alone. The index leaves out the defects' absorption, below the Tauc gap or under 0.25 eV in r²SCAN. From that cut up to the foot of the range of Tauc's fit, or to 0.2 eV above the cut if that is higher, ε₂ is capped by a curve of Tauc's form, (1 − cut/E)², which is scaled to meet the spectrum there, so that ε₂ falls to zero with no step. That shape is a choice. The cut, and the share of ε₂ that the cap keeps, are the whole glass's. A nearly gapless cell's index can be a fifth from the others'.", "check_against_measurements": "None of these values has been checked against measurements.", "atoms_in_the_cell": {"In": 12, "Se": 88}, "density_g_per_cm3": 4.535, "youngs_modulus_gpa": null, "mean_coordination": 2.38, "mean_bond_length_angstrom": 2.467, "formation_energy_ev_per_atom": -0.099, "static_dielectric_constant": 10.836, "refractive_index": 2.688, "tauc_gap_ev": null, "bulk_modulus_gpa": null, "shear_modulus_gpa": null, "electronic_dielectric_constant": 7.442, "hse06_gap_between_levels_at_gamma_ev": 1.78, "failures": [], "structure_relaxed_by_dft": {"cubic_cell_side_angstrom": 14.5, "positions_angstrom": {"In": [[3.426, 13.784, 13.799], [10.684, 12.555, 6.635], [6.063, 8.466, 8.253], [13.115, 1.438, 6.374], [2.513, 11.052, 4.282], [0.08, 13.331, 1.779], [1.489, 13.537, 7.138], [9.405, 0.887, 4.96], [2.777, 8.211, 1.412], [13.521, 12.568, 9.513], [9.948, 1.796, 8.395], [14.379, 0.392, 12.889]], "Se": [[1.63, 4.955, 13.798], [9.264, 10.969, 5.111], [13.994, 9.53, 2.428], [1.651, 11.893, 0.149], [8.327, 3.173, 5.559], [6.458, 2.577, 8.872], [7.651, 10.536, 8.059], [5.516, 4.599, 2.506], [11.686, 3.11, 2.934], [2.281, 1.23, 12.628], [8.299, 6.773, 3.456], [1.825, 5.392, 1.676], [5.521, 9.613, 3.625], [12.739, 11.489, 2.595], [7.881, 14.059, 3.345], [5.779, 1.635, 0.371], [5.257, 13.63, 7.259], [12.461, 8.212, 3.76], [4.655, 5.139, 7.95], [6.49, 6.28, 6.944], [4.785, 3.912, 4.598], [5.112, 2.339, 10.791], [10.065, 6.49, 4.957], [9.209, 8.14, 0.087], [3.49, 0.563, 6.681], [0.344, 6.783, 13.192], [6.182, 2.156, 5.224], [6.91, 7.509, 10.819], [13.126, 2.912, 12.561], [2.146, 3.171, 8.71], [0.844, 2.312, 5.355], [5.321, 4.503, 11.694], [1.636, 14.15, 3.625], [11.503, 7.702, 14.456], [8.781, 14.258, 7.326], [4.479, 14.494, 1.698], [9.364, 7.969, 6.69], [1.106, 4.159, 6.776], [9.951, 2.733, 1.438], [9.323, 6.423, 8.458], [11.513, 11.265, 8.67], [14.231, 0.402, 8.55], [14.085, 8.113, 7.254], [3.542, 8.527, 8.802], [2.257, 11.889, 10.819], [8.52, 14.274, 14.36], [5.414, 13.675, 9.595], [9.462, 4.968, 0.698], [3.321, 10.979, 1.669], [4.377, 3.442, 0.768], [2.576, 1.397, 2.256], [2.178, 8.318, 4.085], [2.932, 6.684, 7.447], [1.297, 11.359, 8.697], [4.49, 11.58, 10.273], [4.914, 11.28, 5.204], [11.352, 6.94, 9.542], [9.263, 12.175, 3.089], [8.466, 3.251, 9.921], [12.323, 9.843, 13.697], [13.72, 12.554, 12.082], [13.56, 4.226, 10.526], [6.824, 4.283, 13.461], [13.724, 3.076, 1.738], [4.873, 8.343, 11.921], [6.752, 12.653, 0.504], [8.148, 0.078, 12.108], [10.928, 2.294, 11.923], [4.428, 7.804, 4.714], [11.822, 14.204, 4.86], [1.324, 4.629, 10.352], [5.648, 9.063, 13.985], [11.358, 0.504, 10.375], [12.544, 9.22, 5.859], [5.528, 12.408, 13.038], [14.134, 5.424, 2.444], [7.647, 11.007, 10.367], [5.206, 7.314, 1.004], [8.567, 9.088, 11.337], [1.723, 8.631, 13.525], [9.166, 4.778, 12.891], [8.801, 8.77, 2.299], [0.369, 11.93, 5.405], [11.307, 11.355, 0.536], [11.495, 3.283, 7.029], [9.666, 13.259, 10.87], [13.016, 0.455, 0.63], [12.926, 6.182, 7.948]]}}, "notes_on_the_results": {"why_null": "Values of tauc_gap_ev that aren't known to be sound are left out. Values of youngs_modulus_gpa, bulk_modulus_gpa and shear_modulus_gpa that aren't known to be sound are left out."}, "run_times": ["melt and quench on a learned NEP in LAMMPS, and an anneal on PET-MAD-S 1.6, of which only 4 hot melts are used here, 6 runs (100 atoms): 1,015 to 1,211 s each on 4 vCPUs (AMD EPYC).", "r²SCAN+rVV10 dynamics in the DFT code, for one of a quench's four stages, 16 runs (100 atoms): 167 to 252 s each on one H100.", "r²SCAN+rVV10 relaxation, 4 runs (100 atoms): 157 to 282 s each on 8 vCPUs (AMD EPYC, Intel Xeon).", "r²SCAN optical spectrum and HSE06 levels in the DFT code, 4 runs (100 atoms): 115 to 415 s each on 16 vCPUs (AMD EPYC, Intel Xeon).", "r²SCAN+rVV10 elastic constants in the DFT code, with the ions' moves proposed by the learned potential PET-MAD-S 1.6, 4 runs (100 atoms): 204 to 325 s each on 16 vCPUs (AMD EPYC, Intel Xeon).", "r²SCAN response to a field in the DFT code, 3 runs (100 atoms): 20 to 25 s each on one H100.", "r²SCAN+rVV10 force constants in the DFT code, along moves proposed by the learned potential PET-MAD-S 1.6, 3 runs (100 atoms): 130 to 229 s each on 16 vCPUs (AMD EPYC, Intel Xeon)."]}